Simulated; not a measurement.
{"formula": "EuAu2(SO4)4", "space_group": "C2/m", "property": "Mössbauer parameters", "of": {"nucleus": "197Au"}, "method": {"name": "r²SCAN", "program": "dft", "known_error": "Those of linear gold(I) were 11 to 38% too small, and those of square-planar gold(III) up to 1.9 mm/s off, most of all where the measured one is near zero. These runs use the DFT code's usual PAW data, as the ground state did."}, "notes": ["The hyperfine field rests on the calculated magnetic order, leaves out its orbital and dipolar parts, which can be as large, and isn't given as a value. It has hardly been tested at this nucleus, and may be several times off.", "Spin–orbit coupling is left out, which can move the gradients at and beside Eu and Au. In our tests it moved some heavy elements' by next to nothing, and Bi's in Bi₂Se₃ by over half.", "The gradients are those of the magnetic state, whose order, uneven filling of the orbitals or slight distortion can give a site a gradient or an asymmetry that the structure's symmetry forbids.", "The line was fitted to shifts from −1.47 to +2.45 mm/s, so one outside that range may be further off.", "The remaining notes are on the crystal's structure and ground state.", "r²SCAN can make the volume of a compound of divalent Eu 5% too small. It also binds trivalent Eu too weakly, by about 0.6 eV for each Eu atom beyond its usual error, in our test against measurement.", "r²SCAN can choose the wrong magnetic order in a metal."], "caution": "The crystal's structure or ground state is in some doubt; see the notes after the results.", "values": {"sites": {"Au1": {"isomer_shift_mm_per_s": null, "quadrupole_splitting_mm_per_s": 1.76, "Vzz_1e21_V_per_m2": 16.5, "asymmetry": 0.17, "Vzz_axis": "at 89° to its shortest bond (to O)", "contact_hyperfine_field_T": null}, "Au2": {"isomer_shift_mm_per_s": null, "quadrupole_splitting_mm_per_s": 0.89, "Vzz_1e21_V_per_m2": 8.06, "asymmetry": 0.5, "Vzz_axis": "at 87° to its shortest bond (to O)", "contact_hyperfine_field_T": null}}}, "structure": {"cell": {"a": 9.102, "b": 8.991, "c": 8.703, "beta": 109.98}, "sites": [["Eu", "2a", 0, 0, 0], ["Au", "2c", 0, 0, 0.5], ["Au", "2d", 0, 0.5, 0.5], ["S", "8j", 0.1674, 0.2506, 0.7387], ["O", "8j", 0.022, 0.3493, 0.6755], ["O", "8j", 0.1411, 0.1603, 0.8647], ["O", "8j", 0.1753, 0.1563, 0.5987], ["O", "8j", 0.1923, 0.1592, 0.2083]], "relaxed_in": "r²SCAN", "starting_structure": "a guess, made by putting other elements into another crystal's structure, and relaxing or resizing it with learned potentials"}, "ground_state": {"method": "r²SCAN", "program": "dft", "energy_above_hull_meV_per_atom": 0, "magnetic_order": "ferromagnetic", "kind_of_order_is_decided_in_this_method": false}, "notes_on_the_results": {"notes": ["The parameters are for atoms at rest. Velocities are for the γ ray of 77.3 keV. The splitting has the sign of eQVzz, for the ground level's tabulated quadrupole moment Q of +547 mb (Stone, IAEA, INDC(NDS)-0833, 2021). A site's number counts its element's sites in the structure's order.", "At Au1 the isomer shift comes out as −1.84 mm/s.", "At Au1 the calculation gives a contact hyperfine field of −86.8 T, counted as positive along the crystal's net spin moment.", "At Au2 the isomer shift comes out as −0.06 mm/s.", "At Au2 the calculation gives a contact hyperfine field of −0.9 T, counted as positive along the crystal's net spin moment.", "By Löwdin's projections in the DFT code, Au1's d orbitals hold 9.17 electrons, and dxy + dx²−y² − (dxz + dyz)/2 − dz² is −0.57, with z along the axis of Vzz; Au2's d orbitals hold 8.99 electrons, and dxy + dx²−y² − (dxz + dyz)/2 − dz² is −0.73, with z along the axis of Vzz. These counts move charge from anions to cations, so they compare only between sites with like neighbours, and to about 0.03 electron. A positive imbalance makes Vzz more positive, but uneven p orbitals, which aren't counted, often outweigh it.", "The isomer shift is against a source in Pt, from the density at the nucleus by a straight line that is fitted to the measured shifts of 12 sites. It misses those by nearly a fifth of their range, so the shift isn't given as a value.", "The remaining notes are on the crystal's structure and ground state.", "Its Eu has a moment of about 6 μB, which marks it as trivalent, or nearly so. The real trivalent ion has no moment in its ground state, since its orbital moment, which is left out here, cancels its spin. r²SCAN also puts its one empty majority-spin 4f level at or just above the Fermi level, which closes any real gap or makes it far too narrow.", "The magnetic order is undecided, since the lowest states are too close to rank with confidence.", "The ground state's Fermi level lies about 0.2 eV above a gap of about 0.4 eV, with 1 electron between them for every 23 atoms, and about 0.2 eV below a gap of about 0.3 eV, with 1 hole between them for every 23 atoms. r²SCAN puts europium's filled 4f states too high, which often closes a gap, and then makes its magnetic order unreliable. In that functional the crystal's electrons nearly fill whole bands, so the real one may well be a semiconductor.", "Spin–orbit coupling takes the ground state's density of states at the Fermi level from 0.31 to 0.53 per eV per atom. So large a change may come from a sharp peak, and is then unreliable."]}, "run_times": {"this_property": ["r²SCAN single point with electric field gradients (23 atoms, 600 k-points, spin-polarised): 2.6 min on 16 vCPUs (Intel Xeon).", "r²SCAN single point with electric field gradients on a coarser k-mesh as a check (23 atoms, 300 k-points, spin-polarised): 3.1 min on 16 vCPUs (Intel Xeon).", "r²SCAN single point (23 atoms, 300 k-points, spin-polarised): 3.1 min on 16 vCPUs (Intel Xeon).", "Together these used 2.3 vCPU-hours."]}}